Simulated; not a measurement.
{"property": "capture of carriers at a defect's level", "host": "monoclinic HfO₂", "formula": "HfO2", "space_group": "P2_1/c", "defect": "In on a site of Hf next to an interstitial F", "symbol": "In_Hf–F_i", "level": "(-1/-2)", "method": "Every value is calculated by DFT, and not measured, in our plane-wave PAW DFT code. Each is under its method's name: the screened hybrid HSE06; DD-r²SCAN, which is r²SCAN with a share of 1/ε∞ = 0.22 of unscreened exact exchange; the middle-range hybrid HISS; or plain r²SCAN, whose gap is too narrow. The cell has 144 sites, on r²SCAN's lattice, with one mean-value k-point and smooth cutoffs centred on 510 eV (HSE06 and HISS) and 570 eV (DD-r²SCAN and r²SCAN). Each charge's start came from a search of many sites, shapes and spins in r²SCAN and HSE06, on an earlier build. HSE06 relaxed those starts. To find two states that a downhill path joins, one charge's structure is then given the other charge and relaxed. Each method relaxed both states at those spins, and followed each along the line through the minima, with closed shells kept unpolarised. Lower electronic states were searched for at both minima's structures, and not at the other points. The points take a looser SCF tolerance than the default, which moved a test's energy by under 0.2 meV. Where the carrier leaves its orbital on the defect, the difference of the two curves is extended as a straight line. Levels have Kumagai and Oba's correction (Phys. Rev. B 89, 195205), and count from that method's own band edges. The ions beyond the cell are added, as a second vibration that a point charge displaces, to the relaxation energies, Huang–Rhys factors, light, barriers and cross-sections. Cross-sections follow Alkauskas, Yan and Van de Walle (Phys. Rev. B 90, 075202), on each method's anharmonic curves. All take HSE06's electron–phonon coupling with the bands within 26 meV of the edge, uncorrected for the cell's charge, and a point charge's Sommerfeld factor at HSE06's harmonic mean mass. That analysis is by our own code. There is no spin–orbit coupling, dispersion term, vibrational entropy or narrowing of the gap by vibrations.", "lab_check": {"result": "This kind missed most of the marks that were set before it was compared with measurements. Only its levels passed. The figures are HSE06's, mostly for Si, Ge and GaN, and no gate oxide or silicon nitride was checked.", "levels": "Passed in HSE06 and DD-r²SCAN, and missed in the other two. 55 of 57 were found, and missed by 0.13 eV on average (10% of the gap), and by up to 0.67. DD-r²SCAN's missed by 0.13, HISS's by 0.18 and r²SCAN's by 0.28. Differences within a host missed by 0.14 eV, which is 90% of their mean size, though those over 0.2 eV had the right sign in 93% of pairs. The only three in oxides (Ga₂O₃ and ZnO) were all about 0.4 eV too shallow (34 to 71% of their depth). HSE06's gaps of GaN and AlN are 8% too narrow, and the other hybrids' 5 to 16% too wide. Oxides' gaps may be further off.", "relaxation_energies": "Missed. 20 were too large by 0.17 eV on average (53% of the measured mean), as an offset and not a factor, and the other hybrids' were larger still. In GaN about 0.07 eV of that comes from how the measured ones are defined. Changes within a host were good to 28%, and those over 0.1 eV had the right sign in 96% of pairs. Ten phonon energies were 37% too low, largely as they leave out the ions beyond the cell.", "light": "Missed. All 16 energies were too low, by 0.45 eV on average (17%; DD-r²SCAN's missed by 12% and HISS's by 11%) and by up to 1.3 in ZnO, though changes over 0.2 eV within a host all had the right sign. Ten widths in GaN were within 11% on average, but their order was unreliable.", "cross_sections": "Missed badly. 30 of 44 got a value. The 16 that release under three times their relaxation energy were off by a median factor of 10, and by up to 10⁵. The other 14 were off by a median factor of about 6,000, and by up to 10¹⁰ or more, nearly all too low, as were all 7 at attractive centres.", "barriers": "Missed. The cross-sections' own had a value for only 11, which missed by 0.02 eV on average, or as much as their size. Of the 16 classical barriers on the curves, 8 were under 0.1 eV, and the rest were 0.12 to 2.3 eV. So a high barrier or a small cross-section here doesn't show that the real capture is slow."}, "known_error": "A random sample, of 69 levels of 25 defects, was repeated in HSE06 in a cell about twice as large, at one k-point. In gaps over 2 eV the levels moved by 0.3% of the gap on average, the relaxation energies by 1.5% of their mean and the barriers by 5% of theirs. In narrower gaps those were 1.3%, 7% and 27%, the last mostly in a few cases. Cross-sections typically moved under twofold, but at worst by over 10⁵ (in Ge). By the later, fuller set of those repeats, about one in nine distances between the minima, and one in seven Huang–Rhys factors, moved by 10% or more. Searching 26 crossings in all coordinates changed their barriers by about 20% of their mean, and lowered 5 by over 0.1 eV. In a small cell, VASP's HSE06 repeated 172 sums of the two relaxation energies to 0.3% of their mean in the wider gaps, and to 0.5% in the narrower. In one more it ended in another electronic state, and was 55% higher. A barrier that rests on an extended curve is rough. Searching 61 defects again, with three times the random moves, found a lower state at 7 of their 183 stable charges (4%).", "definitions": "Q is the mass-weighted distance along the straight line from the higher charge's minimum (x = 0) to the lower's (x = 1). A charge's relaxation energy is its energy at the other's structure above its own minimum. Its phonon energy is from the cell's curvature along Q about that minimum, and its Huang–Rhys factor counts the phonons in its relaxation. A barrier on the curves is the least classical energy at which the two states meet, with the carrier at its band's edge. Tunnelling or a crossing off the line can make a real activation energy far lower, and a repulsive centre's field adds to it. Marcus's is (released − λ)²/4λ, for the mean relaxation energy λ, where the two are within twofold. A capture is inverted if it releases more than the final charge's relaxation energy. Light's energies are vertical ones, between the level and that band's edge. They're given where they lie in the gap and both charges keep the carrier on the defect, and don't show that it glows. A width is at half height, for a Gaussian. It takes one vibration along the line for all those in the cell, and so is narrower than they would give wherever soft and stiff ones both take part. A cross-section is for direct capture by many phonons alone, into one final structure, and is the coefficient over √(3kT/m), with the density-of-states mass. It leaves out capture through excited or hydrogen-like states, other vibrations, Auger capture and light, so a real one can be far larger. The carrier is taken to be in its band, though many oxides trap holes by themselves. A host's atom between the sites, with an empty site beside it, has sometimes just swung aside by about 1 Å, with its bonds whole. A small v is a vacancy.", "notes_with_values_in_HSE06_unless_they_name_another_method": ["In this host HSE06 traps a hole with no defect, about 0.11 eV from its band's edge. So a defect binds one only by as much as its level is deeper than that.", "Some of these results are doubtful; see the notes after them."], "band_gap_eV": {"HSE06": 5.72, "DD-r²SCAN": 6.58, "HISS": 6.58, "r²SCAN": 4.59}, "level_above_valence_band_eV": {"HSE06": 1.85, "DD-r²SCAN": 2.32, "HISS": 2.37, "r²SCAN": 1.14}, "distance_between_the_minima_u½Å": {"HSE06": 4.03, "DD-r²SCAN": 4.11, "HISS": 4.13, "r²SCAN": 3.82}, "longest_move_of_an_atom_Å": {"HSE06": 0.29, "DD-r²SCAN": 0.28, "HISS": 0.27, "r²SCAN": 0.28}, "part_of_each_relaxation_energy_from_ions_beyond_the_cell_eV": 0.28, "states": [{"charge": -1, "net_spin_μB": 1, "structure_in_HSE06": "One O lies between the sites, with 5 O at 2.08 to 2.65 Å, 3 Hf at 2.19 to 2.34 Å and 1 F at 2.31 Å. One In lies on a 7-fold site of Hf, with 6 O at 2.07 to 2.33 Å and 1 F at 2.43 Å. One F lies 0.94 Å from a 3-fold site of O, with 2 Hf at 2.16 to 2.24 Å, 6 O at 2.31 to 2.69 Å and 1 In at 2.43 Å.", "relaxation_is_a_rough_one_from_an_extended_curve_in": "r²SCAN", "relaxation_energy_eV": {"HSE06": 1.49, "DD-r²SCAN": 1.58, "HISS": 1.68, "r²SCAN": 1.21}, "phonon_energy_meV": {"HSE06": 26, "DD-r²SCAN": 26, "HISS": 27, "r²SCAN": 25}, "Huang_Rhys_factor": {"HSE06": 49.0, "DD-r²SCAN": 53.0, "HISS": 56.0, "r²SCAN": 40.0}}, {"charge": -2, "net_spin_μB": 0, "structure_in_HSE06": "One O lies between the sites, with 3 Hf at 2.05 to 2.33 Å, 1 F at 2.33 Å and 3 O at 2.42 to 2.63 Å. One In lies on a 7-fold site of Hf, with 6 O at 2.07 to 2.33 Å and 1 F at 2.54 Å. One F lies between the sites, with 3 Hf at 2.15 to 2.57 Å, 4 O at 2.33 to 2.45 Å and 1 In at 2.54 Å. A 3-fold site of O is empty, 1.28 Å from the O, 2.26 Å from the In and 1.17 Å from the F.", "relaxation_energy_eV": {"HSE06": 1.85, "DD-r²SCAN": 1.89, "HISS": 1.96, "r²SCAN": 1.67}, "phonon_energy_meV": {"HSE06": 29, "DD-r²SCAN": 29, "HISS": 30, "r²SCAN": 29}, "Huang_Rhys_factor": {"HSE06": 57.0, "DD-r²SCAN": 59.0, "HISS": 60.0, "r²SCAN": 52.0}}], "electron_capture": {"reaction": "In_Hf–F_i(-1) + e⁻ → In_Hf–F_i(-2)", "centre": "repulsive", "energy_released_eV": {"HSE06": 3.86, "DD-r²SCAN": 4.26, "HISS": 4.21, "r²SCAN": 3.45}, "Marcus's_barrier_eV": {"HSE06": 0.72, "DD-r²SCAN": 0.92, "HISS": 0.78, "r²SCAN": 0.7}, "emitted_light_eV": {"HSE06": 2.01, "DD-r²SCAN": 2.37, "HISS": 2.25, "r²SCAN": 1.78}, "its_width_at_0_K_eV": {"HSE06": 0.63, "DD-r²SCAN": 0.63, "HISS": 0.64, "r²SCAN": 0.6}, "absorbed_light_that_frees_the_carrier_eV": {"HSE06": 5.35, "DD-r²SCAN": 5.84, "HISS": 5.89}, "doubts_on_the_cross_section": "With the coupling at In_Hf–F_i(-1) instead, HSE06 gives 2.3e-23 cm².", "direct_multiphonon_cross_section_at_300_K_cm²": {"HSE06": "under 1e-24", "DD-r²SCAN": "under 1e-24", "HISS": "under 1e-24", "r²SCAN": "under 1e-24"}, "in_HSE06": {"coupling_eV_per_u½Å": 0.0003, "coupling_taken_at": "In_Hf–F_i(-2)", "Sommerfeld_factor_at_300_K": 0.009}}, "hole_capture": {"reaction": "In_Hf–F_i(-2) + h⁺ → In_Hf–F_i(-1)", "centre": "attractive", "energy_released_eV": {"HSE06": 1.85, "DD-r²SCAN": 2.32, "HISS": 2.37, "r²SCAN": 1.14}, "barrier_rests_on_an_extended_curve_in": "HSE06, DD-r²SCAN, HISS and r²SCAN", "barrier_on_the_curves_eV": {"HSE06": 0.03, "HISS": 0.09, "r²SCAN": 0.0}, "Marcus's_barrier_eV": {"HSE06": 0.01, "DD-r²SCAN": 0.05, "HISS": 0.04, "r²SCAN": 0.02}, "emitted_light_eV": {"HSE06": 0.36, "DD-r²SCAN": 0.74, "HISS": 0.69}, "its_width_at_0_K_eV": {"DD-r²SCAN": 0.52}, "absorbed_light_that_frees_the_carrier_eV": {"HSE06": 3.71, "DD-r²SCAN": 4.21, "HISS": 4.32, "r²SCAN": 2.8}, "doubts_on_the_cross_section": "An attractive centre often captures much faster through its hydrogen-like states. A value over 1.4e-14 cm² passes what s-wave scattering allows at 300 K, so it only shows that the capture is very fast.", "direct_multiphonon_cross_section_at_300_K_cm²": {"HSE06": 8.6e-15, "DD-r²SCAN": 8.9e-16, "HISS": 1.8e-15, "r²SCAN": 1.8e-14}, "its_range_among_the_hybrids_in_decades": 1.0, "in_HSE06": {"coupling_eV_per_u½Å": 0.0033, "coupling_taken_at": "In_Hf–F_i(-1)", "Sommerfeld_factor_at_300_K": 30.0, "coefficient_at_300_K_cm³_per_s": 5.7e-08, "cross_section_cm²": {"150 K": 1.4e-14, "450 K": 6.5e-15}, "its_activation_energy_near_300_K_eV": -0.02}}, "agreement_between_methods": {"the_level_lies": {"in the gap's lower half": "HSE06, DD-r²SCAN, HISS and r²SCAN"}, "the_lower_barrier_on_the_curves_is": {"the hole's": "HSE06, DD-r²SCAN, HISS and r²SCAN"}, "the_electron's_capture_is": {"inverted": "HSE06, DD-r²SCAN, HISS and r²SCAN"}, "the_hole's_capture_is": {"inverted": "HSE06, DD-r²SCAN and HISS", "not inverted": "r²SCAN"}, "range_of_λ_among_the_hybrids_as_percent_of_its_mean": 8}, "atoms_in_HSE06": {"orbital_that_takes_the_carrier": "By Löwdin's projections at x = 0.5 and one k-point, which can make like atoms differ, it has 53% on O1 (mostly p) and 29% on O3 (mostly p), and 2% on the half of the atoms that is furthest from the defect.", "bonds_and_near_distances_that_change_most_Å_from_-1_to_-2": ["O1–O3 2.08 → 2.42", "Hf3–O1 2.339 → 2.047", "Hf3–O10 2.222 → 2.476", "Hf4–F1 2.813 → 2.574", "Hf2–O1 2.193 → 2.330", "Hf1–O1 2.211 → 2.098", "In1–F1 2.434 → 2.544"], "columns": "atom | place at x = 0, in Å from the defect's middle | move to x = 1, in Å | moments at x = 0 and 1, in μB | Bader charges likewise", "nearest_atoms": ["F1 | -0.67 0.85 0.08 | -0.07 0.21 0.09 | 0.00 0.00 | -0.81 -0.82", "O1 | 0.14 -0.30 -1.76 | 0.02 -0.02 0.29 | 0.60 0.00 | -0.96 -1.34", "In1 | 0.53 -0.54 1.68 | 0.01 -0.01 -0.01 | 0.00 0.00 | 2.04 2.03", "O2 | -1.20 -1.55 1.16 | 0.00 0.02 -0.01 | 0.00 0.00 | -1.33 -1.34", "O3 | 0.30 1.23 -3.14 | 0.05 0.09 -0.09 | 0.32 0.00 | -1.16 -1.35", "O4 | -0.70 0.96 2.47 | 0.00 -0.04 0.04 | 0.00 0.00 | -1.32 -1.32", "O5 | 1.22 -2.01 3.04 | 0.00 0.00 0.00 | 0.00 0.00 | -1.38 -1.39", "Hf1 | 0.94 1.66 -1.12 | -0.07 -0.04 -0.02 | 0.00 0.00 | 2.79 2.77", "O6 | 1.97 0.59 0.53 | 0.01 0.00 0.03 | 0.00 0.00 | -1.39 -1.39", "Hf2 | 1.32 -0.54 -3.59 | -0.07 0.06 0.07 | 0.00 0.00 | 2.77 2.77", "Hf3 | -1.86 -0.90 -0.69 | 0.17 0.05 -0.06 | 0.01 0.00 | 2.80 2.77", "O7 | 1.72 0.58 3.28 | 0.00 0.00 0.02 | 0.00 0.00 | -1.40 -1.40", "O8 | 1.62 -2.10 0.34 | 0.01 -0.03 0.02 | 0.00 0.00 | -1.39 -1.39", "O9 | -0.82 -2.55 -1.30 | -0.05 -0.10 0.01 | 0.03 0.00 | -1.34 -1.35", "Hf4 | -2.33 2.05 2.01 | 0.03 -0.03 -0.03 | 0.00 0.00 | 2.77 2.78", "O10 | -3.49 -2.02 0.32 | -0.04 -0.04 0.06 | 0.00 0.00 | -1.41 -1.41"]}, "curves_in_HSE06": {"columns": "x | Q in u½Å | the cell's energy in eV above its own minimum, of In_Hf–F_i(-1) | of In_Hf–F_i(-2). Brackets mark a point that the curve leaves out, as one charge's electrons are changing their state there or before it, and a dash one that wasn't obtained.", "points": ["-1.26 | -5.10 | 2.624 | (7.484)", "-0.96 | -3.87 | 1.424 | (5.958)", "-0.65 | -2.62 | 0.620 | 4.281", "-0.33 | -1.33 | 0.152 | 2.775", "0.00 | 0.00 | 0.000 | 1.570", "0.25 | 1.01 | 0.081 | 0.886", "0.50 | 2.02 | 0.318 | 0.397", "0.75 | 3.02 | 0.700 | 0.100", "1.00 | 4.03 | 1.206 | 0.000", "1.30 | 5.23 | (1.698) | 0.147", "1.59 | 6.43 | – | 0.612", "1.89 | 7.62 | – | 1.414", "2.19 | 8.83 | – | 2.615"]}, "host_crystal": {"primitive_cell_Å": ["5.1136 0.0000 -0.0068", "0.0000 5.1816 0.0000", "-0.8647 0.0000 5.2237"], "supercell_matrix": [[-1, 2, -1], [1, 2, 1], [2, -1, -1]], "nearest_image_Å": 12.4, "means_over_directions_in_r²SCAN": {"optical_permittivity": 4.55, "static_permittivity": 17.6, "mean_longitudinal_optical_phonon_meV": 83}, "masses_of_one_band_and_valley_in_HSE06": {"electron": {"density_of_states": 1.6, "harmonic_mean": 1.3}, "hole": {"density_of_states": 3.1, "harmonic_mean": 2.7}}}, "notes_on_the_results": {"notes_with_values_in_HSE06_unless_they_name_another_method": ["In_Hf–F_i(-1) is never the lowest charge (a negative U), by at least 0.09 eV: 0 and -2 are equal at 1.85 eV from the valence band's edge.", "This In_Hf–F_i(-2) lies 0.10 eV above the lowest that was found at that charge, and so is metastable. The level between the two charges' lowest states is at 1.76 eV from the valence band's edge.", "In the search for starts this pair at -2 lay above its separated parts at every Fermi level, so there it isn't bound, and would last only while they can't move."]}, "run_times": ["HSE06 relaxation and search for lower electronic states in our DFT code, 4 runs (145 atoms): 40 to 46 s each on one H100.", "HSE06 in our DFT code: both charges' relaxations, the points of both curves, and the searches for lower electronic states (145 atoms): 224 s on one H100.", "HSE06 relaxation of the perfect supercell, and band edges in the primitive cell, in our DFT code (144 atoms): 19 s on one H200.", "HSE06 electron–phonon couplings with the band edges in our DFT code (145 atoms): 177 s on one H100.", "DD-r²SCAN in our DFT code: both charges' relaxations, the points of both curves, and the searches for lower electronic states (145 atoms): 300 s on one H100.", "DD-r²SCAN relaxation of the perfect supercell, and band edges in the primitive cell, in our DFT code (144 atoms): 26 s on one H200.", "HISS in our DFT code: both charges' relaxations, the points of both curves, and the searches for lower electronic states (145 atoms): 292 s on one H100.", "HISS relaxation of the perfect supercell, and band edges in the primitive cell, in our DFT code (144 atoms): 49 s on one H200.", "r²SCAN in our DFT code: both charges' relaxations, the points of both curves, and the searches for lower electronic states (145 atoms): 1,377 s on 32 vCPUs (AMD EPYC 9755).", "r²SCAN relaxation of the perfect supercell, and band edges in the primitive cell, in our DFT code (144 atoms): 21 s on 32 vCPUs (AMD EPYC)."]}